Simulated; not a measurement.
{"formula": "K2SrPaS4", "space_group": "P2/m", "property": "magnetic ground state among collinear orders", "method": {"name": "r²SCAN+rVV10", "program": "dft", "known_error": "On compounds of Ce, Yb and the actinides in our tests, it told rightly whether a magnet has a net moment or is an antiferromagnet in 29 of 41, and gave moments to 30 of 43 that have no magnetic order. Its competing phases and elements may have used any of our builds. Put on one zero, their energies agreed within 0.13 meV per atom in nine of ten, but about one magnetic run in fifty ended in another state."}, "notes": ["The moments are spins alone, and a site's is that within a sphere whose radius is about 0.4 of its atom's shortest bond.", "The values with spin–orbit coupling rest on a further run, with no atom moved and the spins started along c. All the others leave it out.", "Few compounds of Pa have been made, so a missing competing phase is likelier than usual.", "A partly filled 5f shell has several states in r²SCAN, and a calculation can end in one that is up to 0.1 eV per atom above the lowest, with another gap and another ranking of the magnetic orders.", "The moments on protactinium are the spins alone, without the orbital moment, which opposes the spin and is usually as large or larger. The real moments on protactinium, and their order, may be quite different, or they may vanish.", "r²SCAN puts the filled 5f levels of protactinium too high and the empty ones too low, so the real gap may be much wider than r²SCAN's.", "With spin–orbit coupling a gap in r²SCAN+rVV10 is usually too narrow, so it needn't be nearer the real one than the gap without."], "caution": "Some of these results are doubtful; see the notes after them.", "structure": {"cell": {"a": 7.312, "b": 4.207, "c": 7.636, "beta": 108.35}, "sites": [["K", "1a", 0, 0, 0], ["K", "1e", 0.5, 0.5, 0], ["Sr", "1f", 0, 0.5, 0.5], ["Pa", "1g", 0.5, 0, 0.5], ["S", "2m", 0.2621, 0, 0.7105], ["S", "2n", 0.2824, 0.5, 0.2925]], "relaxed_in": "r²SCAN+rVV10", "starting_structure": "a calculated one from the Alexandria database"}, "values": {"magnetic_order": "ferromagnetic", "kind_of_order_is_decided_in_this_method": false, "net_moment_μB_per_formula_unit": 1.0, "magnetisation_T": 0.052, "site_moments_μB": {"Pa": 0.93}, "with_spin_orbit": {"sizes_of_spin_moments_μB": {"Pa": 0.85}, "net_spin_moment_μB_per_formula_unit": 0.93}, "without_it_on_the_same_k_points": {"sizes_of_spin_moments_μB": {"Pa": 0.93}, "net_spin_moment_μB_per_formula_unit": 1.0}, "list_of_orders": [{"order": "spins opposed in all of the Pa–Pa pairs at 4.21 Å, none at 7.31 Å and none at 7.64 Å", "energy_meV_per_magnetic_atom": -139}, {"order": "spins opposed in all of the Pa–Pa pairs at 4.21 Å, none at 7.31 Å and all at 7.64 Å", "energy_meV_per_magnetic_atom": -139}, {"order": "spins opposed in all of the Pa–Pa pairs at 4.21 Å, all at 7.31 Å and none at 7.64 Å", "energy_meV_per_magnetic_atom": -138}, {"order": "spins opposed in none of the Pa–Pa pairs at 4.21 Å, all at 7.31 Å and none at 7.64 Å", "energy_meV_per_magnetic_atom": -138}, {"order": "parallel spins", "energy_meV_per_magnetic_atom": 0}]}, "ground_state": {"method": "r²SCAN+rVV10", "program": "dft", "energy_above_hull_meV_per_atom": 9}, "notes_on_the_results": {"notes": ["By their coarse meshes of k-points, the list's energies can be several meV off.", "The magnetic order is undecided, since the lowest states are too close to rank with confidence. One of them has opposed spins and no net moment, and the values are for another.", "No state is clearly lower than this one, of those found from nine collinear starts. The list's distances and energies, per Pa, are from rougher runs with fewer k-points, on the structure relaxed from parallel spins. With the two compared states relaxed and with the full k-points, the best other state lies 0.2 meV per Pa lower. That is so slight that parallel spins are shown by convention. The list leaves out further states, from −138 up.", "The rougher runs and the final ones disagree by far more than their k-points explain, so they probably reached different fillings of the orbitals. So the differences from parallel spins in the list aren't couplings of the spins, and the order is in doubt."]}}